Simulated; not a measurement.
{"property": "capture of carriers at a defect's level", "host": "polar orthorhombic HfO₂", "formula": "HfO2", "space_group": "Pca2_1", "defect": "In on a site of Hf", "symbol": "In_Hf", "level": "(0/-1)", "series": ["Capture at the levels of In_Hf in polar orthorhombic HfO₂", "Capture at the (0/-1) level of In_Hf in polar orthorhombic HfO₂, alone and with a neighbouring defect", "Capture at the (0/-1) level of defects on a site of Hf in polar orthorhombic HfO₂", "Capture at the (0/-1) level of In on a cation's site, in several hosts"], "method": "Every value is calculated by DFT, and not measured, in our plane-wave PAW DFT code. Each is under its method's name: the screened hybrid HSE06; DD-r²SCAN, which is r²SCAN with a share of 1/ε∞ = 0.212 of unscreened exact exchange; the middle-range hybrid HISS; or plain r²SCAN, whose gap is too narrow. The cell has 144 sites, on r²SCAN's lattice, with one mean-value k-point and smooth cutoffs centred on 510 eV (HSE06 and HISS) and 540 eV (DD-r²SCAN and r²SCAN). Each charge's start came from a search of many sites, shapes and spins in r²SCAN and HSE06, on an earlier build. HSE06 relaxed those starts. To find two states that a downhill path joins, one charge's structure is then given the other charge and relaxed. Each method relaxed both states at those spins, and followed each along the line through the minima, with closed shells kept unpolarised. Lower electronic states were searched for at both minima's structures, and not at the other points. The points take a looser SCF tolerance than the default, which moved a test's energy by under 0.2 meV. Where the carrier leaves its orbital on the defect, the difference of the two curves is extended as a straight line. Levels have Kumagai and Oba's correction (Phys. Rev. B 89, 195205), and count from that method's own band edges. The ions beyond the cell are added, as a second vibration that a point charge displaces, to the relaxation energies, Huang–Rhys factors, light, barriers and cross-sections. Cross-sections follow Alkauskas, Yan and Van de Walle (Phys. Rev. B 90, 075202), on each method's anharmonic curves. All take HSE06's electron–phonon coupling with the bands within 26 meV of the edge, uncorrected for the cell's charge, and a point charge's Sommerfeld factor at HSE06's harmonic mean mass. That analysis is by our own code. There is no spin–orbit coupling, dispersion term, vibrational entropy or narrowing of the gap by vibrations.", "lab_check": {"result": "This kind missed most of the marks that were set before it was compared with measurements. Only its levels passed. The figures are HSE06's, mostly for Si, Ge and GaN, and no gate oxide or silicon nitride was checked.", "levels": "Passed in HSE06 and DD-r²SCAN, and missed in the other two. 55 of 57 were found, and missed by 0.13 eV on average (10% of the gap), and by up to 0.67. DD-r²SCAN's missed by 0.13, HISS's by 0.18 and r²SCAN's by 0.28. Differences within a host missed by 0.14 eV, which is 90% of their mean size, though those over 0.2 eV had the right sign in 93% of pairs. The only three in oxides (Ga₂O₃ and ZnO) were all about 0.4 eV too shallow (34 to 71% of their depth). HSE06's gaps of GaN and AlN are 8% too narrow, and the other hybrids' 5 to 16% too wide. Oxides' gaps may be further off.", "relaxation_energies": "Missed. 20 were too large by 0.17 eV on average (53% of the measured mean), as an offset and not a factor, and the other hybrids' were larger still. In GaN about 0.07 eV of that comes from how the measured ones are defined. Changes within a host were good to 28%, and those over 0.1 eV had the right sign in 96% of pairs. Ten phonon energies were 37% too low, largely as they leave out the ions beyond the cell.", "light": "Missed. All 16 energies were too low, by 0.45 eV on average (17%; DD-r²SCAN's missed by 12% and HISS's by 11%) and by up to 1.3 in ZnO, though changes over 0.2 eV within a host all had the right sign. Ten widths in GaN were within 11% on average, but their order was unreliable.", "cross_sections": "Missed badly. 30 of 44 got a value. The 16 that release under three times their relaxation energy were off by a median factor of 10, and by up to 10⁵. The other 14 were off by a median factor of about 6,000, and by up to 10¹⁰ or more, nearly all too low, as were all 7 at attractive centres.", "barriers": "Missed. The cross-sections' own had a value for only 11, which missed by 0.02 eV on average, or as much as their size. Of the 16 classical barriers on the curves, 8 were under 0.1 eV, and the rest were 0.12 to 2.3 eV. So a high barrier or a small cross-section here doesn't show that the real capture is slow."}, "known_error": "A random sample, of 69 levels of 25 defects, was repeated in HSE06 in a cell about twice as large, at one k-point. In gaps over 2 eV the levels moved by 0.3% of the gap on average, the relaxation energies by 1.5% of their mean and the barriers by 5% of theirs. In narrower gaps those were 1.3%, 7% and 27%, the last mostly in a few cases. Cross-sections typically moved under twofold, but at worst by over 10⁵ (in Ge). By the later, fuller set of those repeats, about one in nine distances between the minima, and one in seven Huang–Rhys factors, moved by 10% or more. Searching 26 crossings in all coordinates changed their barriers by about 20% of their mean, and lowered 5 by over 0.1 eV. In a small cell, VASP's HSE06 repeated 172 sums of the two relaxation energies to 0.3% of their mean in the wider gaps, and to 0.5% in the narrower. In one more it ended in another electronic state, and was 55% higher. A barrier that rests on an extended curve is rough. Searching 61 defects again, with three times the random moves, found a lower state at 7 of their 183 stable charges (4%).", "definitions": "Q is the mass-weighted distance along the straight line from the higher charge's minimum (x = 0) to the lower's (x = 1). A charge's relaxation energy is its energy at the other's structure above its own minimum. Its phonon energy is from the cell's curvature along Q about that minimum, and its Huang–Rhys factor counts the phonons in its relaxation. A barrier on the curves is the least classical energy at which the two states meet, with the carrier at its band's edge. Tunnelling or a crossing off the line can make a real activation energy far lower, and a repulsive centre's field adds to it. Marcus's is (released − λ)²/4λ, for the mean relaxation energy λ, where the two are within twofold. A capture is inverted if it releases more than the final charge's relaxation energy. Light's energies are vertical ones, between the level and that band's edge. They're given where they lie in the gap and both charges keep the carrier on the defect, and don't show that it glows. A width is at half height, for a Gaussian. It takes one vibration along the line for all those in the cell, and so is narrower than they would give wherever soft and stiff ones both take part. A cross-section is for direct capture by many phonons alone, into one final structure, and is the coefficient over √(3kT/m), with the density-of-states mass. It leaves out capture through excited or hydrogen-like states, other vibrations, Auger capture and light, so a real one can be far larger. The carrier is taken to be in its band, though many oxides trap holes by themselves. A host's atom between the sites, with an empty site beside it, has sometimes just swung aside by about 1 Å, with its bonds whole. A small v is a vacancy.", "notes_with_values_in_HSE06_unless_they_name_another_method": ["Some of these results are doubtful; see the notes after them."], "band_gap_eV": {"HSE06": 6.09, "DD-r²SCAN": 6.88, "HISS": 6.97, "r²SCAN": 4.94}, "level_above_valence_band_eV": {"HSE06": 0.62, "DD-r²SCAN": 1.04, "HISS": 1.13, "r²SCAN": 0.03}, "distance_between_the_minima_u½Å": {"HSE06": 3.32, "DD-r²SCAN": 3.43, "HISS": 3.56, "r²SCAN": 2.5}, "longest_move_of_an_atom_Å": {"HSE06": 0.24, "DD-r²SCAN": 0.17, "HISS": 0.17, "r²SCAN": 0.12}, "part_of_each_relaxation_energy_from_ions_beyond_the_cell_eV": 0.29, "states": [{"charge": 0, "net_spin_μB": 1, "structure_in_HSE06": "One In lies on a 7-fold site of Hf, with 7 O at 2.06 to 2.47 Å.", "relaxation_is_a_rough_one_from_an_extended_curve_in": "HSE06, DD-r²SCAN and r²SCAN", "relaxation_energy_eV": {"HSE06": 0.97, "DD-r²SCAN": 1.13, "HISS": 1.29, "r²SCAN": 0.72}, "phonon_energy_meV": {"HSE06": 25, "DD-r²SCAN": 25, "HISS": 26, "r²SCAN": 19}, "Huang_Rhys_factor": {"HSE06": 31.0, "DD-r²SCAN": 36.0, "HISS": 41.0, "r²SCAN": 26.0}}, {"charge": -1, "net_spin_μB": 0, "structure_in_HSE06": "One In lies on a 7-fold site of Hf, with 7 O at 2.08 to 2.40 Å.", "relaxation_energy_eV": {"HSE06": 1.46, "DD-r²SCAN": 1.32, "HISS": 1.41, "r²SCAN": 0.9}, "phonon_energy_meV": {"HSE06": 30, "DD-r²SCAN": 28, "HISS": 28, "r²SCAN": 28}, "Huang_Rhys_factor": {"HSE06": 43.0, "DD-r²SCAN": 40.0, "HISS": 43.0, "r²SCAN": 25.0}}], "electron_capture": {"reaction": "In_Hf(0) + e⁻ → In_Hf(-1)", "centre": "neutral", "energy_released_eV": {"HSE06": 5.47, "DD-r²SCAN": 5.83, "HISS": 5.84, "r²SCAN": 4.9}, "barrier_on_the_curves_eV": {"DD-r²SCAN": "over 2.5", "HISS": "over 2.5", "r²SCAN": "over 2.5"}, "Marcus's_barrier_eV": {"HSE06": "over 2.5", "DD-r²SCAN": "over 2.5", "HISS": "over 2.5", "r²SCAN": "over 2.5"}, "emitted_light_eV": {"HSE06": 4.01, "DD-r²SCAN": 4.51, "HISS": 4.42, "r²SCAN": 4.01}, "its_width_at_0_K_eV": {"HSE06": 0.6, "DD-r²SCAN": 0.53, "HISS": 0.54, "r²SCAN": 0.52}, "doubts_on_the_cross_section": "In HSE06 the capture releases over three times its relaxation energy, where one vibration gives far too little, and other routes usually take over.", "direct_multiphonon_cross_section_at_300_K_cm²": {"HSE06": "under 1e-24", "DD-r²SCAN": "under 1e-24", "HISS": "under 1e-24", "r²SCAN": "under 1e-24"}, "in_HSE06": {"coupling_eV_per_u½Å": 0.007, "coupling_taken_at": "In_Hf(0)", "Sommerfeld_factor_at_300_K": 1.0}}, "hole_capture": {"reaction": "In_Hf(-1) + h⁺ → In_Hf(0)", "centre": "attractive", "energy_released_eV": {"HSE06": 0.62, "DD-r²SCAN": 1.04, "HISS": 1.13, "r²SCAN": 0.03}, "barrier_rests_on_an_extended_curve_in": "HSE06, DD-r²SCAN and r²SCAN", "barrier_on_the_curves_eV": {"HSE06": 0.04, "DD-r²SCAN": 0.0, "HISS": 0.01}, "Marcus's_barrier_eV": {"HSE06": 0.07, "DD-r²SCAN": 0.01, "HISS": 0.01, "r²SCAN": 0.19}, "absorbed_light_that_frees_the_carrier_eV": {"HSE06": 2.08, "DD-r²SCAN": 2.36, "HISS": 2.54, "r²SCAN": 0.93}, "doubts_on_the_cross_section": "A value over 1.2e-14 cm² passes what s-wave scattering allows at 300 K, so it only shows that the capture is very fast.", "direct_multiphonon_cross_section_at_300_K_cm²": {"HSE06": 9.6e-14, "DD-r²SCAN": 3.8e-13, "HISS": 3.5e-13, "r²SCAN": 3.1e-16}, "its_range_among_the_hybrids_in_decades": 0.6, "in_HSE06": {"coupling_eV_per_u½Å": 0.029, "coupling_taken_at": "In_Hf(0)", "Sommerfeld_factor_at_300_K": 10.0, "coefficient_at_300_K_cm³_per_s": 6e-07, "cross_section_cm²": {"150 K": 1.5e-13, "450 K": 7.4e-14}, "its_activation_energy_near_300_K_eV": -0.02}}, "agreement_between_methods": {"the_level_lies": {"in the gap's lower half": "HSE06, DD-r²SCAN, HISS and r²SCAN"}, "the_lower_barrier_on_the_curves_is": {"the hole's": "HSE06, DD-r²SCAN, HISS and r²SCAN"}, "the_electron's_capture_is": {"inverted": "HSE06, DD-r²SCAN, HISS and r²SCAN"}, "the_hole's_capture_is": {"not inverted": "HSE06, DD-r²SCAN, HISS and r²SCAN"}, "range_of_λ_among_the_hybrids_as_percent_of_its_mean": 10}, "atoms_in_HSE06": {"orbital_that_takes_the_carrier": "By Löwdin's projections at x = 0.5 and one k-point, which can make like atoms differ, it has 41% on O7 (mostly p) and 32% on O9 (mostly p), and 9% on the half of the atoms that is furthest from the defect.", "bonds_and_near_distances_that_change_most_Å_from_0_to_-1": ["O7–O9 2.32 → 2.69", "O7–In1 2.472 → 2.196", "O11–Hf2 2.143 → 2.242", "Hf4–O9 2.225 → 2.129", "O10–Hf1 2.185 → 2.270", "O9–Hf3 2.103 → 2.032", "Hf2–O8 2.060 → 2.119"], "columns": "atom | place at x = 0, in Å from the defect's middle | move to x = 1, in Å | moments at x = 0 and 1, in μB | Bader charges likewise", "nearest_atoms": ["In1 | 0.00 0.00 0.00 | 0.04 -0.05 -0.02 | 0.01 0.00 | 2.04 2.05", "O1 | -0.78 -1.73 -0.79 | -0.09 -0.01 -0.02 | 0.03 0.00 | -1.34 -1.35", "O2 | -1.41 1.00 1.22 | 0.02 -0.01 -0.01 | 0.00 0.00 | -1.37 -1.37", "O3 | 0.61 -1.04 1.82 | -0.02 0.02 0.06 | 0.00 0.00 | -1.36 -1.36", "O4 | 1.12 1.31 -1.35 | 0.01 0.09 0.00 | 0.01 0.00 | -1.38 -1.39", "O5 | 1.29 1.38 1.24 | 0.01 0.00 0.01 | 0.00 0.00 | -1.38 -1.38", "O6 | -1.61 1.05 -1.37 | 0.01 -0.01 -0.01 | 0.00 0.00 | -1.37 -1.38", "O7 | 2.06 -1.08 -0.84 | -0.24 0.04 0.02 | 0.50 0.00 | -1.04 -1.36", "Hf1 | 2.35 0.03 -2.65 | -0.05 -0.04 0.07 | 0.00 0.00 | 2.78 2.78", "Hf2 | 2.66 -2.83 0.00 | 0.00 0.14 -0.06 | -0.01 0.00 | 2.77 2.77", "O8 | 1.26 -3.71 1.23 | 0.01 0.04 -0.03 | 0.00 0.00 | -1.39 -1.40", "O9 | 4.30 -1.64 -0.79 | 0.13 -0.07 0.01 | 0.38 0.00 | -1.15 -1.39", "Hf3 | 5.30 0.06 -0.05 | -0.01 -0.07 -0.01 | 0.00 0.00 | 2.78 2.78", "O10 | 3.90 0.98 -3.87 | 0.00 0.00 0.01 | 0.00 0.00 | -1.40 -1.40", "O11 | 3.91 -4.08 1.21 | -0.01 0.02 -0.01 | 0.00 0.00 | -1.40 -1.40", "Hf4 | 4.94 -2.71 -2.64 | 0.01 0.02 0.05 | 0.01 0.00 | 2.78 2.78"]}, "curves_in_HSE06": {"columns": "x | Q in u½Å | the cell's energy in eV above its own minimum, of In_Hf(0) | of In_Hf(-1). Brackets mark a point that the curve leaves out, as one charge's electrons are changing their state there or before it, and a dash one that wasn't obtained.", "points": ["-1.52 | -5.04 | 2.638 | 8.024", "-1.17 | -3.87 | 1.432 | 5.828", "-0.80 | -2.66 | 0.627 | 3.937", "-0.43 | -1.41 | 0.164 | 2.413", "0.00 | 0.00 | 0.000 | 1.167", "0.25 | 0.83 | 0.050 | 0.654", "0.50 | 1.66 | 0.188 | 0.290", "0.75 | 2.49 | 0.389 | 0.073", "1.00 | 3.32 | (0.560) | 0.000", "1.35 | 4.47 | (0.703) | 0.144", "1.71 | 5.66 | (1.148) | 0.613", "2.05 | 6.81 | – | 1.422", "2.40 | 7.95 | – | 2.634"]}, "host_crystal": {"primitive_cell_Å": ["0.0000 5.0301 0.0000", "0.0000 0.0000 5.0588", "5.2461 0.0000 0.0000"], "supercell_matrix": [[-2, 1, -1], [1, -2, -1], [-1, -2, 1]], "nearest_image_Å": 12.4, "means_over_directions_in_r²SCAN": {"optical_permittivity": 4.71, "static_permittivity": 21.6, "mean_longitudinal_optical_phonon_meV": 81}, "masses_of_one_band_and_valley_in_HSE06": {"electron": {"density_of_states": 1.9, "harmonic_mean": 1.8}, "hole": {"density_of_states": 3.5, "harmonic_mean": 1.9}}}, "notes_on_the_results": {"notes_with_values_in_HSE06_unless_they_name_another_method": ["The search for starts, in HSE06 or r²SCAN, met a state well under its own lowest In_Hf(0), at this charge or another, in which the host had rearranged further or another defect had formed. That state wasn't taken as a start.", "With no defect, this host traps two holes in HSE06 as an O–O bond, and this level is little deeper than that, if at all. "]}, "run_times": ["HSE06 relaxation and search for lower electronic states in our DFT code, 3 runs (144 atoms): 28 to 38 s each on one H100.", "HSE06 in our DFT code: both charges' relaxations, the points of both curves, and the searches for lower electronic states (144 atoms): 234 s on one H100.", "HSE06 relaxation of the perfect supercell, and band edges in the primitive cell, in our DFT code (144 atoms): 20 s on one H200.", "HSE06 electron–phonon couplings with the band edges in our DFT code (144 atoms): 151 s on one H100.", "DD-r²SCAN in our DFT code: both charges' relaxations, the points of both curves, and the searches for lower electronic states (144 atoms): 335 s on one H100.", "DD-r²SCAN relaxation of the perfect supercell, and band edges in the primitive cell, in our DFT code (144 atoms): 23 s on one H200.", "HISS in our DFT code: both charges' relaxations, the points of both curves, and the searches for lower electronic states (144 atoms): 358 s on one H100.", "HISS relaxation of the perfect supercell, and band edges in the primitive cell, in our DFT code (144 atoms): 46 s on one H200.", "r²SCAN in our DFT code: both charges' relaxations, the points of both curves, and the searches for lower electronic states (144 atoms): 1,428 s on 32 vCPUs (AMD EPYC 9755).", "r²SCAN relaxation of the perfect supercell, and band edges in the primitive cell, in our DFT code (144 atoms): 34 s on 32 vCPUs (AMD EPYC)."]}